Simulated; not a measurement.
{"fragment": "CH3C(C)O", "formula": "C3H3O", "covered_by": "Si*, 24 in the cell, or 15.2 a nm²", "face": "MnP-type RhSi(011)", "about": "Part of a network of reactions for the thermal atomic layer deposition of RhSi on itself. The slab was cut from the crystal at rev-vdW-DF2's lattice (a = 5.570, b = 3.107, c = 6.393 Å), and is 7.0 Å thick, with its lowest 50% of atoms held and Si outermost. In rev-vdW-DF2 it had the lowest surface energy of 38 endings of 9 low-index faces that aren't polar, each in its smallest cell, at chemical potentials midway between those of the film's equilibria with its two neighbouring solids. In rev-vdW-DF2's tests of this slab with Cl, CO and an adatom, a finer k-mesh than the energies' moved an energy of adsorption by up to 0.02 eV (1.2%), and more held layers by 0.05 eV (3.8%), where the percentages are of those energies' mean size. The film is taken to be this form of the crystal, though it may grow in another, or be amorphous.", "method": "Plane-wave PAW DFT in our DFT code. rev-vdW-DF2 made the structures and vibrations, from starts that learned potentials proposed, and r²SCAN+rVV10, optB88-vdW and RPBE are single points on those structures. optB88-vdW is close kin to rev-vdW-DF2, so their agreement shows little. RPBE has no dispersion, so it binds large fragments too weakly, to the slab and to each other. A star marks what is adsorbed. Energies are electronic, with no zero-point energy unless they say so. PET-MAD ran with D3 dispersion. The slab is Rh48Si48, with its lowest 48 atoms held, in a cell of 1.58 nm² by 27.5 Å, with a dipole correction. Its k-mesh is 2×2 shifted for structures and 2×2 shifted for energies, which are extrapolated from a Gaussian smearing of 0.2 eV. Each energy had a search for lower electronic states. rev-vdW-DF2's also tested for a magnet, and the other methods have spin only where it found one. In a bond or a structure the slab's atoms are marked (s) and the layer's (l), and z is from the slab's highest atom under the layer alone. Atoms count as bonded within 1.22 times the sum of their covalent radii plus 0.1 Å, and hollows of different stacking aren't told apart. Wavenumbers are with the slab held still, so by the reduced mass the stretch of a bond to one of its atoms is too low, by up to about half where that atom is much the lighter. The layer is held still too, so the stretch of a heavy atom's bond to one of its light atoms can be several times too low. The layer serves as the surface. Its atoms stay near their places in the lowest arrangement found in which all touch the slab, and none of the slab's moves by over about 1.8 Å. Each energy is taken against that layer alone. Whatever the equation names is added to the whole layer. Whether such a layer would form, or last at a process's temperature, isn't tested here.", "the_layer_alone_in_rev-vdW-DF2": {"copies_by_their_bonds": {"Si to 2 Rh and 1 Si": 8, "Si to 1 Si": 7, "Si to 1 Rh and 1 Si": 5, "Si to 1 Rh and 2 Si": 4}, "contacts_of_bonding_length_between_copies": {"Si–Si": 34}}, "known_errors": ["Against 9 binding energies of H, O and small molecules on Ru, Rh and Ir, derived from measurements, the mean absolute error was 0.33 eV (29% of the mean size) in rev-vdW-DF2, 0.49 (43%) in r²SCAN+rVV10, 0.33 (29%) in optB88-vdW and 0.29 (25%) in RPBE. In rev-vdW-DF2, all of them were too strong. RPBE's error is mostly that of NH₃ and two alkanes, which it binds too weakly or not at all. In rev-vdW-DF2, 7 differences between them of over 0.2 eV (0.61 on average) were 25% off, and 100% had the right sign. So rev-vdW-DF2 missed our pass mark (0.2 eV and 25%, with differences under 50% off and 85% right in sign). Trends between faces are barely tested. No measured case had a halogen, a precursor or a large ligand, or was on Mo or a compound.", "That check is of clean faces. Among spectators only two values were checked, water's binding among O on Ru and CO's barrier to burning among O on Rh (with 0.44 of a layer, against the measured 0.5), and the mean absolute error was 0.18 eV (20% of the mean size) in rev-vdW-DF2, 0.33 (37%) in r²SCAN+rVV10, 0.18 (21%) in optB88-vdW and 0.27 (30%) in RPBE. These are too few for a pass.", "A lower arrangement may exist. A fragment that is no step's reactant has seldom had such a start.", "Of 161 random states and tops on covered faces, a search twice as long from another seed found one lower by over 0.1 eV for 29 (18%), by 1.12 eV at most, and only a higher one for 25. It found one for 1 of the 2 that had none.", "In 14 random cases with no spin in the narrower cells, VASP's r²SCAN+rVV10 gave the saddles' heights over their two ends within 0.008 eV of this program's on average (1.0% of their mean size), and 0.04 eV at worst."], "search": "The learned potential PET-MAD relaxed 112 starts, and then 64 changes to the lowest. Another learned potential relaxed the lowest again, with more starts. DFT relaxed 5 of the proposed structures.", "reaction": "3 CH4(g) + H2O(g) → CH3C(C)O* + 5.5 H2(g)", "its_energy_eV": {"covered": {"rev-vdW-DF2": 2.78, "r²SCAN+rVV10": 3.19, "optB88-vdW": 2.75, "RPBE": 3.94, "range": "1.19 eV, 38% of their mean size (0.44 eV without RPBE)", "signs": "agree"}, "clean": {"rev-vdW-DF2": 3.12, "r²SCAN+rVV10": 3.43, "optB88-vdW": 3.06, "RPBE": 4.18}}, "rise_from_the_clean_face_eV": {"rev-vdW-DF2": -0.34, "r²SCAN+rVV10": -0.24, "optB88-vdW": -0.31, "RPBE": -0.24, "range": "0.10 eV, 35% of their mean size (0.10 eV without RPBE)", "signs": "agree"}, "in_rev-vdW-DF2": {"bonded": "C to 2 Si; O to 1 Si", "bonded_on_the_clean_face": "C to 2 Rh and 1 Si; O to 1 Si", "bonds_to_the_slab_Å": {"C1–Si(l)": [1.85, 1.9], "O7–Si(l)": [1.7]}, "own_bonds_Å": {"C1–C2": 1.36, "C2–C3": 1.49, "C3–H4": 1.1, "C3–H5": 1.1, "C3–H6": 1.1, "C2–O7": 1.38}, "bader_charge_e": -2.14, "bader_charges_e": {"C1": -1.4, "C2": 0.5, "C3": 0.03, "H4": 0.04, "H5": 0.03, "H6": 0.02, "O7": -1.34}, "work_function_eV": {"the_layer_alone": 4.76, "with_it": 4.58}, "structure_Å": "C1 0.00 0.00 2.75; C2 -0.96 -0.22 3.70; C3 -1.29 0.64 4.87; H4 -1.28 0.04 5.79; H5 -2.30 1.06 4.76; H6 -0.57 1.47 4.97; O7 -1.80 -1.31 3.63; Si(l) 0.51 -1.11 1.37; Si(l) 0.79 1.71 2.51; Si(l) -2.15 -2.00 2.12"}, "doubts": ["Some of these results are doubtful; see the notes after them."], "notes_on_the_results": {"doubts": ["CH3C(C)O* moves an atom of the slab or the layer by 0.99 Å, so it doesn't simply lie on the face as that was cut."]}, "run_times": ["a search for a fragment's layers with the learned potential PET-MAD (132 atoms): 6,828 s on 16 vCPUs (AMD EPYC).", "anneals by molecular dynamics, and relaxations with a learned potential, and not DFT (120 atoms): 67 s on one shared H100.", "relaxations with a learned potential, and not DFT, 2 runs (120 to 127 atoms): 1 to 18 s each on one shared H100.", "rev-vdW-DF2 relaxation of a slab in our DFT code, 10 runs (120 to 127 atoms): 104 to 417 s each on 16 vCPUs (AMD EPYC, Intel Xeon).", "rev-vdW-DF2 single point on a slab in our DFT code, with a search for lower electronic states, 4 runs (120 to 127 atoms): 88 to 919 s each on 16 vCPUs (AMD EPYC, Intel Xeon).", "a search for a fragment's poses with the learned potential PET-MAD (127 atoms): 1,106 s on 16 vCPUs (Intel Xeon).", "r²SCAN+rVV10 single point on a slab in our DFT code, with a search for lower electronic states, 2 runs (120 to 127 atoms): 208 to 232 s each on 16 vCPUs (AMD EPYC).", "optB88-vdW single point on a slab in our DFT code, with a search for lower electronic states, 2 runs (120 to 127 atoms): 79 to 128 s each on 16 vCPUs (Intel Xeon).", "RPBE single point on a slab in our DFT code, with a search for lower electronic states, 2 runs (120 to 127 atoms): 32 to 33 s each on 16 vCPUs (AMD EPYC).", "rev-vdW-DF2 force constants of an adsorbate by finite differences in our DFT code, 2 runs (127 atoms): 640 to 926 s each on 16 vCPUs (AMD EPYC, Intel Xeon)."]}